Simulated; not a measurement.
{"formula": "Sb2TeSe2", "space_group": "R-3m", "property": "Bader charges", "method": {"name": "r²SCAN+rVV10, with Bader's analysis of the density", "program": "our DFT code", "known_error": "In our tests on over 100 crystals, our DFT code's and VASP's mean charges of an element differed by 0.01 e in the median, and by about 0.3 e at most, in perchlorates, where our DFT code's match a calculation with all the electrons."}, "notes": ["A Bader charge is not an oxidation state: in a salt it's usually smaller, and in an alloy it also counts how the atoms share the space.", "Our own script averages the atoms' charges, and gives any maximum of the density on a bond between two like atoms of a non-metal or metalloid to those atoms.", "The values leave out spin–orbit coupling.", "The remaining notes are on the crystal's structure and ground state.", "The ground state's two gaps alone don't show whether spin–orbit coupling has inverted the bands.", "Without spin–orbit coupling, a narrow gap in r²SCAN+rVV10 of a compound of Sb, Te, Hg or Tl can be too wide as well as too narrow.", "With spin–orbit coupling a gap in r²SCAN+rVV10 is usually too narrow, unless the bands are inverted, so it needn't be nearer the real one than the gap without."], "caution": "The crystal's structure or ground state is in some doubt; see the notes after the results.", "values": {"mean_charges_e": {"Sb": 0.85, "Te": -0.52, "Se": -0.59}, "mean_basin_volumes_Å3": {"Sb": 23.7, "Te": 33.3, "Se": 32.1}}, "structure": {"cell": {"a": 4.117, "c": 29.586}, "sites": [["Sb", "6c", 0, 0, 0.403], ["Te", "3a", 0, 0, 0], ["Se", "6c", 0, 0, 0.2131]], "relaxed_in": "r²SCAN+rVV10", "starting_structure": "a calculated one from the Materials Project"}, "ground_state": {"method": "r²SCAN+rVV10", "program": "our DFT code", "energy_above_hull_meV_per_atom": 47, "magnetic_order": "none"}, "notes_on_the_results": {"notes": ["The remaining notes are on the crystal's structure and ground state.", "Another structure of this formula, one from the Materials Project in space group R3m, lies 38 meV per atom below the crystal."]}, "run_times": {"this_property": ["Our DFT code, r²SCAN+rVV10 single point with Bader charges (5 atoms, 338 k-points): 10 s on 4 vCPUs (AMD EPYC)."]}}